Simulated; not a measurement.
{"formula": "NiZrF6", "space_group": "R-3", "property": "band gap", "method": {"name": "HSE06, without phonons or spin–orbit coupling", "program": "dft", "known_error": "In our tests on 44 magnetic insulators of 3d metals, HSE06 missed the measured gap, mostly an edge of absorption, by 0.7 eV on average, and was usually too wide."}, "notes": ["Whether the gap is direct is judged in the zone of the magnetic cell, which is twice as large as the crystal's primitive cell and folds its bands.", "Excitations within a partly filled d shell can absorb light far below this gap.", "The remaining notes are on the crystal's structure and ground state.", "r²SCAN+U can choose the wrong magnetic order, or give one to a crystal that really has none."], "structure": {"cell": {"a": 5.345, "c": 13.961}, "sites": [["Ni", "3a", 0, 0, 0], ["Zr", "3b", 0, 0, 0.5], ["F", "18f", 0.0022, 0.4003, 0.7499]], "relaxed_in": "r²SCAN+U (U = 2.4 eV on Ni)", "starting_structure": "a guess, made by putting other elements into another crystal's structure, and relaxing or resizing it with learned potentials"}, "values": {"band_gap_eV": 6.48, "gap_type": "indirect, but nearly direct", "least_direct_gap_eV": 6.5, "sizes_of_the_largest_moments_within_atomic_spheres_μB": {"Ni": 1.78}}, "ground_state": {"method": "r²SCAN+U", "program": "dft", "energy_above_hull_meV_per_atom": 19, "band_gap_eV": 5.43, "magnetic_order": "antiferromagnetic"}, "run_times": {"this_property": ["HSE06 single point with band energies (16 atoms, 24 k-points, bands at 4 k-points, spin-polarised): 34 s on 16 vCPUs (AMD EPYC)."]}}